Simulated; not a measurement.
{"formula": "CsClO4", "space_group": "F-43m", "property": "refractive index and optical absorption", "method": {"name": "r²SCAN by independent particles, moved to HSE06's gap, without excitons, local fields, phonons or spin–orbit coupling", "program": "dft", "known_error": "In our tests on 54 crystals with direct gaps over 1.2 eV, it missed the refractive index measured below the gap by 3% on average, while Abbe numbers were about a quarter too high, and absorption near the edge was often only half the measured."}, "notes": ["The onsets share the error of HSE06's gap. In our tests on 19 crystals other than halides to which it gave over 6 eV, HSE06 missed the measured gap, mostly an edge of absorption, by 0.65 eV on average, and was usually too narrow.", "The remaining notes are on the crystal's structure and ground state.", "A real form can lie above another if it is made at high pressure or temperature. DFT can also misrank two forms, as r²SCAN puts rutile above anatase, and hcp Co above bcc.", "The gap in r²SCAN is typically 20 to 30% too narrow, by our tests."], "caution": "The crystal's structure or ground state is in some doubt; see the notes after the results.", "structure": {"cell": {"a": 7.895}, "sites": [["Cs", "4a", 0, 0, 0], ["Cl", "4b", 0.5, 0.5, 0.5], ["O", "16e", 0.3939, 0.3939, 0.3939]], "relaxed_in": "r²SCAN", "starting_structure": "a calculated one from the Materials Project"}, "values": {"refractive_index_at_long_wavelengths": 1.52, "electronic_permittivity": 2.31, "refractive_index_at_589_nm": 1.53, "abbe_number": 75, "onset_of_direct_absorption_at_1_per_μm_eV": 8.63, "onset_above_band_gap_eV": 1.24, "onset_of_direct_absorption_at_10_per_μm_eV": 8.83, "direct_absorption_at_589_nm_per_μm": 0, "efficiency_of_an_ideal_solar_cell_0.5_μm_thick_by_direct_absorption_percent": 0.0}, "measured": ["Measured on CsClO4 (Pnma): refractive index 1.48 (at 589 nm).", "Measured on CsClO4 (Pnma): refractive index 1.479 (at 589 nm)."], "ground_state": {"method": "r²SCAN", "program": "dft", "energy_above_hull_meV_per_atom": 32, "magnetic_order": "none"}, "notes_on_the_results": {"notes": ["Every transition is moved up by 1.08 eV, which makes the least direct gap 7.39 eV, as in HSE06. That is also its band gap.", "The transition across r²SCAN's least direct gap, at Γ, is forbidden or nearly so: its Kane energy 2|p|²/m is under 0.01 eV. The first transition at that point whose mean Kane energy is 1 eV or more lies 1.76 eV higher.", "Direct absorption that is under 1 per μm, but can still matter in a thick piece, begins at the least direct gap of 7.39 eV.", "Up to 14 eV, the mean ε₂, smoothed by 0.1 eV, has peaks of 2.5 at 10.0 eV, 2.7 at 11.6 eV and 3.3 at 12.5 eV.", "The remaining notes are on the crystal's structure and ground state.", "Another structure of this formula, one from the Materials Project in space group Pnma, lies 15 meV per atom below the crystal."]}, "run_times": {"this_property": ["HSE06 single point (6 atoms, 4×4×4 k-mesh): 8 s on 16 vCPUs (Intel Xeon).", "r²SCAN single point with independent-particle optics (6 atoms, 5×5×5 k-mesh, 46 bands, k·p interpolation between the k-points): 12 s on 4 vCPUs (AMD EPYC).", "r²SCAN single point with independent-particle optics (6 atoms, 5×5×5 k-mesh, 1 k-point for the optics, 16 empty bands): 5 s on 4 vCPUs (AMD EPYC).", "Together these used 3.3 vCPU-minutes."]}}